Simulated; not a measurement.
{"formula": "MgFe2NbO6", "space_group": "P1", "property": "relaxed structure and formation energy", "method": {"name": "r²SCAN+U (U = 2.5 eV on Fe)", "program": "dft", "known_error": "On oxides and halides with a U in our tests, it missed measured formation enthalpies by 0.03 eV per atom and volumes by 1% on average. Its competing phases and elements may have used any of our builds. Put on one zero, their energies agreed within 0.13 meV per atom in nine of ten, but about one magnetic run in fifty ended in another state."}, "notes": ["A learned potential took the relaxation's first steps, and DFT finished it. No distortion of lower symmetry was looked for, except any that an order of spins or orbitals brings, so the crystal may be unstable against one.", "The hull is built from a list of measured and predicted phases of these elements, in the same method. Most of those were relaxed by a learned potential and then loosely by DFT, which in a few left the potential's cell as it was.", "The energies of the metals with a U, and of O₂, F₂ and Cl₂, each have a shift that is fitted to measured formation enthalpies.", "A label such as Fe1 counts that element's sites, in the structure's order.", "The formation energy is relative to hcp Mg, Fe's fitted energy, bcc Nb and O₂'s fitted energy.", "Our list of phases has no other structure of this formula, so none was compared.", "In our tests on oxides, the gap in r²SCAN with a U missed measured ones by 0.5 eV on average, and was about as often too wide as too narrow.", "r²SCAN+U can choose the wrong magnetic order, or give one to a crystal that really has none."], "caution": "Some of these results are doubtful; see the notes after them.", "values": {"formation_energy_eV_per_atom": -2.398, "energy_above_hull_meV_per_atom": 24, "band_gap_eV": 1.45, "gap_is_direct": false, "least_direct_gap_eV": 2.33, "density_g_per_cm3": 4.99, "volume_Å3_per_atom": 10.82, "magnetic_order": "ferrimagnetic", "kind_of_order_is_decided_in_this_method": true, "net_moment_μB_per_formula_unit": 1.0, "dimensions_of_bonding": 3, "is_polar": true, "nearest_neighbours_Å": {"Nb–O": 1.9, "Fe–O": 1.93, "Mg–O": 2.04}, "neighbours": {"Mg": "6 O at 2.04 to 2.22 Å [MgO₆ octahedron, angles 77 to 102°]", "Fe1": "6 O at 2.03 to 2.21 Å [FeO₆ octahedron, angles 77 to 104°]", "Fe2": "6 O at 1.93 to 2.19 Å [FeO₆ octahedron, uneven bonds, angles 78 to 105°]", "Nb": "6 O at 1.90 to 2.14 Å [NbO₆ octahedron, uneven bonds, angles 79 to 103°]", "O1, O3 and O6": "1 Nb at 1.92 to 2.14 Å, 2 Fe at 1.95 to 2.19 Å and 1 Mg at 2.06 to 2.22 Å", "O2 and O5": "2 Fe (1 at 1.93 to 1.94 and 1 at 2.20 to 2.21 Å), 1 Mg at 2.04 to 2.05 Å and 1 Nb at 2.08 to 2.09 Å", "O4": "1 Nb at 1.90 Å, 2 Fe at 2.13 and 2.17 Å and 1 Mg at 2.19 Å"}, "shortest_distances_of_other_pairs_Å": {"Fe–Nb": 2.91, "Mg–Fe": 3.0, "Fe–Fe": 3.7, "Mg–Nb": 3.73}, "lowest_mixture_of_other_formulas": [{"formula": "Fe3O4", "space_group": "Imma", "share_of_atoms": 0.438, "formation_energy_eV_per_atom": -1.65, "structure_is_from": "the Materials Project"}, {"formula": "MgNb2O6", "space_group": "Pbcn", "share_of_atoms": 0.3, "formation_energy_eV_per_atom": -3.091, "structure_is_from": "the Materials Project"}, {"formula": "Mg4Nb2O9", "space_group": "P-3c1", "share_of_atoms": 0.25, "formation_energy_eV_per_atom": -3.09, "structure_is_from": "the Materials Project"}, {"formula": "Fe", "share_of_atoms": 0.013}], "energy_above_that_mixture_meV_per_atom": 24}, "structure": {"cell": {"a": 5.148, "b": 5.159, "c": 5.521, "alpha": 91.02, "beta": 116.83, "gamma": 119.56}, "sites": [["Mg", "1a", 0, 0, 0], ["Fe", "1a", 0.4166, 0.7044, 0.1252], ["Fe", "1a", 0.4265, 0.2108, 0.6398], ["Nb", "1a", 0.0009, 0.4987, 0.5047], ["O", "1a", 0.1952, 0.7824, 0.3181], ["O", "1a", 0.2076, 0.9059, 0.8007], ["O", "1a", 0.5027, 0.5937, 0.8123], ["O", "1a", 0.5336, 0.3939, 0.3219], ["O", "1a", 0.8919, 0.2952, 0.7992], ["O", "1a", 0.9308, 0.1309, 0.3229]], "relaxed_in": "r²SCAN+U (U = 2.5 eV on Fe)", "before_relaxation": {"source": "a calculated one from the Alexandria database", "space_group": "P1", "cell": {"a": 5.219, "b": 5.225, "c": 5.605, "alpha": 90.95, "beta": 116.89, "gamma": 119.63}, "sites": [["Mg", "1a", 0, 0, 0], ["Fe", "1a", 0.4218, 0.7078, 0.1319], ["Fe", "1a", 0.4262, 0.2105, 0.6388], ["Nb", "1a", 0.0045, 0.5004, 0.5103], ["O", "1a", 0.1967, 0.7861, 0.3237], ["O", "1a", 0.2106, 0.9088, 0.8044], ["O", "1a", 0.5059, 0.5942, 0.8138], ["O", "1a", 0.5347, 0.3938, 0.3261], ["O", "1a", 0.8931, 0.2959, 0.803], ["O", "1a", 0.9346, 0.1321, 0.3266]]}}, "notes_on_the_results": {"notes": ["Through its 6 O, Mg shares a face with 1 Fe, edges with 3 Fe, and corners with 3 Fe and 6 Nb. Through its 6 O, Fe1 shares a face with 1 Nb, edges with 3 Mg, and corners with 6 Fe (Fe–O–Fe 127 to 132°) and 3 Nb. Through its 6 O, Fe2 shares a face with 1 Mg, edges with 3 Nb, and corners with 3 Mg and 6 Fe (Fe–O–Fe 127 to 132°). Through its 6 O, Nb shares a face with 1 Fe, edges with 3 Fe, and corners with 6 Mg and 3 Fe.", "The lowest calculated mixture of competing phases rests on the fitted energy of Fe, with which that metal's compounds are usually off by 0.1 eV for each of its atoms, and seldom by over 0.3. Alloys and other metal-rich compounds of Fe are left out in r²SCAN+U, and one of them might lower the mixture.", "Occupations of the d shells' natural orbitals, out of 1 for each spin, with U = 2.5 eV on Fe: Fe1, majority 1.00 × 2, 0.99, 0.98 × 2 and minority 0.98, 0.14, 0.09, 0.04 × 2; Fe2, majority 1.00 × 3, 0.99 × 2 and minority 0.25 × 2, 0.12, 0.11 × 2.", "The electrons with a U may settle in several states, and this is the lowest that a search found in this cell.", "The band gap runs from the top of the valence bands at the zone-boundary point k = (0.5, −0.5, 0) in the majority spin to the bottom of the conduction bands at the zone-boundary point k = (0.5, 0, 0) in the other. The least direct gap within one spin lies at the zone-boundary point k = (0.5, 0, 0). Here k is in the reciprocal axes of the conventional cell."]}, "run_times": {"relaxation_and_ground_state": ["The learned potential PET-OMat, first guess at the structure, which DFT may not use (10 atoms): 11 s on 4 vCPUs (Intel Xeon).", "r²SCAN+U single point, 11 runs (10 atoms): from 10 s (100 k-points, light settings) to 49 s (100 k-points, spin-polarised) on 4 vCPUs (AMD EPYC), summing to 4.6 min.", "r²SCAN+U single point, 14 runs (20 atoms, 40 k-points, spin-polarised, light settings): 12 to 17 s each on 16 vCPUs (AMD EPYC), summing to 3.3 min.", "r²SCAN+U search for the lowest filling of the orbitals, 2 runs (10 atoms, 3×3×3 k-mesh, spin-polarised, light settings): 17 to 62 s each on 4 vCPUs (AMD EPYC).", "r²SCAN+U relaxation, 4 runs (10 atoms, spin-polarised): from 22 s (7×7×7 k-mesh, 2 steps) to 34 s (100 k-points, 9 steps) on 16 vCPUs (AMD EPYC), summing to 1.9 min.", "r²SCAN+U single point with band energies, 2 runs (10 atoms, 7×7×7 k-mesh, spin-polarised): 24 s (bands at 46 k-points) and 38 s (bands at 263 k-points) on 16 vCPUs (AMD EPYC).", "Together these used 2.1 vCPU-hours."]}}